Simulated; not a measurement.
{"formula": "OsOBr2", "space_group": "Immm", "property": "refractive index and optical absorption", "method": {"name": "r²SCAN+rVV10 by independent particles, moved to HSE06's gap, without excitons, local fields, phonons or spin–orbit coupling", "program": "dft", "known_error": "We have no test on magnets, and in our tests on 54 other crystals with direct gaps over 1.2 eV, it missed the refractive index measured below the gap by 3% on average."}, "notes": ["Spin–orbit coupling, which is left out, may change the gap and this spectrum.", "The onsets share the error of HSE06's gap. In our one test on a magnet of a 4d or 5d metal HSE06's gap was about 2 eV wider than the measured one, and in 44 magnetic insulators of 3d metals it missed by 0.7 eV on average.", "The remaining notes are on the crystal's structure and ground state.", "Without a U, the gap in r²SCAN+rVV10 of a compound with moments on an open d shell can be several times too narrow.", "r²SCAN+rVV10 can choose the wrong magnetic order, or give one to a crystal that really has none."], "caution": "Some of these results are doubtful; see the notes after them.", "values": {"refractive_index_at_long_wavelengths": 3.62, "electronic_permittivity": 15.7, "refractive_index_at_589_nm": 3.21, "refractive_index_at_589_nm_by_polarisation": {"along a": 4.4, "along b": 2.75, "along c": 2.49}, "birefringence_at_long_wavelengths": 3.552, "birefringence_at_589_nm": 1.918, "abbe_number": null, "onset_of_direct_absorption_at_1_per_μm_eV": 1.8, "onset_above_band_gap_eV": 0.1, "onset_of_direct_absorption_at_10_per_μm_eV": 1.85, "direct_absorption_at_589_nm_per_μm": null, "efficiency_of_an_ideal_solar_cell_0.5_μm_thick_by_direct_absorption_percent": 25.7}, "structure": {"cell": {"a": 3.701, "b": 3.767, "c": 11.911}, "sites": [["Os", "2a", 0, 0, 0], ["O", "2b", 0, 0.5, 0.5], ["Br", "4j", 0.5, 0, 0.3577]], "relaxed_in": "r²SCAN+rVV10", "starting_structure": "a calculated one from the Open Quantum Materials Database"}, "ground_state": {"method": "r²SCAN+rVV10", "program": "dft", "energy_above_hull_meV_per_atom": 0, "magnetic_order": "antiferromagnetic"}, "notes_on_the_results": {"notes": ["Every transition is moved up by 1.23 eV, which makes the least direct gap 1.76 eV, as in HSE06. The band gap in HSE06 is 1.70 eV, and without phonons nothing is absorbed between the two.", "The transition across r²SCAN+rVV10's least direct gap is forbidden or nearly so: its Kane energy 2|p|²/m is under 0.01 eV. The first transition at that point whose mean Kane energy is 1 eV or more lies 0.16 eV higher. But absorption is strong just above that gap, so the transition across the least direct gap doesn't describe the edge.", "Some polarisation reaches 1 per μm at 1.78 eV, and at 1.88 eV all of them do, a spread of 0.10 eV. By axis, it is first reached at 1.78 eV along a, 1.88 eV along b and 1.86 eV along c.", "Up to 9 eV, the mean ε₂, smoothed by 0.1 eV, has peaks of 89 at 2.0 eV, 7.4 at 6.2 eV and 4.6 at 8.5 eV.", "Light of 589 nm lies above the direct gap, so the index there is the real part of a complex one, which we haven't tested and which can change fast with the wavelength. The mean index doesn't rise from 656 nm to 486, where it is 9.33 and 2.21, so it has no Abbe number.", "The mean indices, the absorption, its onsets and the efficiency are from n and k averaged over the three principal polarisations, whose permittivities are the eigenvalues of the complex tensor. The electronic permittivity is the mean of those eigenvalues in the static limit, and so needn't be the mean index squared. At 589 nm the three polarisations have indices of 2.49, 2.75 and 4.40, and coefficients 4πk/λ of 0.75, 0.66 and 264 per μm. Where the polarisations differ much, a real film or powder can be far from their mean, depending on its grains' size and orientation. For the third polarisation, ε₁ is negative, and a flat face would reflect 90% of the light, so the coefficient says how fast light dies away inside the crystal, and not how much of a beam is absorbed. No mean absorption is given at that wavelength, since at least one polarisation both absorbs and has a negative ε₁, with a reflectance of over 90%, so its coefficient is no fair measure of its absorption. Strong transitions at lower photon energies push at least one polarisation's ε₁ near or below zero there. Local fields and those transitions' lifetimes would move and weaken that resonance, so the values at this wavelength are only rough.", "Sunlight (AM1.5G) offers 22.3 mA/cm² above the band gap of 1.70 eV, of which a film 500 nm thick on a mirror, with no reflection at its front, absorbs 19.9 by direct transitions. With only the radiative loss of a perfect absorber with that gap, a film's efficiency would be 25.7%. That is as uncertain as the absorption near the edge.", "Part of the solar current comes from photon energies at which a polarisation has a negative ε₁, and a flat face would reflect over 90% of its light. Leaving those k out would lower the efficiency from 25.7 to 18.6%.", "The shift exceeds the gap that it corrects, so the strength of the absorption near the edge is uncertain. Where that absorption is strong, the index is uncertain too, even at long wavelengths. In a magnet one shift for all transitions is crude, and those within an ion's own shell, which colour many such crystals, are missing. Local fields would lower the index and the absorption most for light polarised perpendicular to its layers. In our tests on four layered semiconductors, that index less the one within the layers was 0.2 to 0.6 too high, so a large birefringence may be half the real one, and a small one many times too small or of the wrong sign. If p, d or f levels of Os form a band edge, spin–orbit coupling mixes them, which can brighten a weak or forbidden transition, though not one that parity forbids, and can shrink the spread between polarisations.", "The remaining notes are on the crystal's structure and ground state.", "The ground state leaves out spin–orbit coupling, which is strong on Os, and can change or remove the moments, and with them the order and any gap.", "By the formula's charges, its Os has four 5d electrons, and in an octahedron spin–orbit coupling usually leaves such an ion with no moment (J = 0). So the real crystal may well have no moments on Os, and no order of them. In our tests K₂OsBr₆ and Ba₂YIrO₆ kept their moments even with the coupling, though both are really non-magnetic (Warzanowski et al., doi:10.1103/PhysRevB.108.125120, 2023; and Hammerath et al., arXiv:1707.06027, 2017)."]}, "run_times": {"this_property": ["HSE06 single point with band energies (8 atoms, 60 k-points, bands at 7 k-points, spin-polarised): 30 s on 16 vCPUs (AMD EPYC).", "r²SCAN+rVV10 single point with independent-particle optics (8 atoms, 240 k-points, 79 bands, k·p interpolation between the k-points, spin-polarised): 23 s on 16 vCPUs (AMD EPYC).", "r²SCAN+rVV10 single point with independent-particle optics (8 atoms, 240 k-points, 1 k-point for the optics, 22 empty bands, spin-polarised): 41 s on 16 vCPUs (Intel Xeon).", "Together these used 25 vCPU-minutes."]}}